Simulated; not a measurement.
{"formula": "GeS2", "space_group": "Fdd2", "property": "the cohesive energy", "method": {"name": "diffusion Monte Carlo on cohesion, starting from the crystal as relaxed in r²SCAN+rVV10", "program": "QMCPACK 4.4.0; Quantum ESPRESSO 7.5", "as_run": ["QMCPACK calculated the energy by diffusion Monte Carlo, with the nodes of LDA's orbitals, for the structure that r²SCAN+rVV10 relaxed, and moved no atom."], "by_quantity": ["cohesive energy: diffusion Monte Carlo"], "in_general": "Fixed-node diffusion Monte Carlo on LDA's orbitals with ccECP pseudopotentials, extrapolated from two supercells and two time steps, without vibrations or spin–orbit coupling. In our tests this set-up missed twelve simple crystals' measurements without zero-point energy (Goldzak et al., 2022) by 0.05 eV per atom on average and 0.12 at most. r²SCAN's average was 0.06. This set-up missed some compounds of Ti or later groups' metals by up to 0.8. Quantum ESPRESSO gives the crystal's orbitals and size corrections, and QMCPACK its energy. The free atoms are QMCPACK's on PySCF's orbitals, or PySCF's alone for H, Li, Be, Na and Mg. Our own scripts extrapolate the energies.", "caveats": ["In our tests, compounds of Ga, Ge, In, Sn, Pb and Bi, whose pseudopotentials have the outer d shell in the core, were bound from 0.5 eV too strongly to 1.2 too weakly for each such atom, so the cohesive energy of GeS₂ may be off by up to 0.40 eV per atom, beyond its error.", "Spin–orbit coupling, which is left out, lowers the free atoms by about 0.06 eV per atom, by measured or calculated levels, so the cohesive energy of GeS₂ is too high by up to about that much, here and in a functional alike.", "The error is that of the walks' statistics and of the extrapolation from two supercells to an endless crystal, with an allowance for the fixed nodes and the pseudopotentials. That allowance, 0.06 eV per atom, mostly cancels between two forms of one formula. But a run scatters by about 0.02, or about its statistical error where that is larger, and such scatter doesn't cancel."]}, "notes": ["QMCPACK calculated the energy by diffusion Monte Carlo, with the nodes of LDA's orbitals, for the structure that r²SCAN+rVV10 relaxed, and moved no atom.", "The error is that of the walks' statistics and of the extrapolation from two supercells to an endless crystal, with an allowance for the fixed nodes and the pseudopotentials. That allowance, 0.06 eV per atom, mostly cancels between two forms of one formula. But a run scatters by about 0.02, or about its statistical error where that is larger, and such scatter doesn't cancel. The statistical error is a chosen aim, which longer walks would lower."], "structure": {"cell": {"a": 11.761, "b": 22.524, "c": 6.886}, "sites": [["Ge", "8a", 0, 0, 0], ["Ge", "16b", 0.1242, 0.1124, 0.2664], ["S", "16b", 0.0498, 0.4258, 0.3033], ["S", "16b", 0.0596, 0.3716, 0.8174], ["S", "16b", 0.0908, 0.2712, 0.4115]], "relaxed_in": "r²SCAN+rVV10", "starting_structure": "a calculated one from the Materials Project"}, "values": {"cohesive_energy_by_diffusion_Monte_Carlo_in_eV_per_atom": 3.68, "correction_by_diffusion_Monte_Carlo_to_the_cohesive_energy_in_eV_per_atom": null}, "notes_on_the_results": {"notes": ["Cohesive energy by diffusion Monte Carlo: 3.68 ± 0.07 eV per atom, from free atoms with the same pseudopotentials, without zero-point motion.", "r²SCAN+rVV10 itself gives 3.80 eV per atom. The difference, −0.12, doesn't count as a correction, since this set-up may have a larger error for such a compound.", "The walks were in supercells of 18 and 54 atoms at a time step of 0.025 Ha⁻¹, and in the smaller at 0.05 too. Their cohesive energies were first corrected in LDA, by −0.016 and −0.001 eV per atom for their k-points, and by −0.291 and −0.097 for their size, after Kwee, Zhang and Krakauer (2008). The extrapolation to an endless crystal then changes the larger's by +0.015, and that to no time step by −0.001. The walks' statistics alone give an error of 0.031. In our tests, compounds of Ga, Ge, In, Sn, Pb and Bi, whose pseudopotentials have the outer d shell in the core, were bound from 0.5 eV too strongly to 1.2 too weakly for each such atom, so the cohesive energy of GeS₂ may be off by up to 0.40 eV per atom, beyond its error. Spin–orbit coupling, which is left out, lowers the free atoms by about 0.06 eV per atom, by measured or calculated levels, so the cohesive energy of GeS₂ is too high by up to about that much, here and in a functional alike."], "on_the_method": {"uncertainty_of_the_calculation": {"cohesive energy": "0.07 eV per atom"}}}, "run_times": {"this_calculation": ["Quantum ESPRESSO, LDA ground states without and with the KZK finite-size correction (18 atoms, 32 k-points, 110 Ry cutoff): 2.1 min on 16 vCPUs (AMD EPYC)."]}}